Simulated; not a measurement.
{"formula": "CuWO4", "space_group": "P-1", "property": "the band gap in the modified Becke–Johnson potential, a semilocal stand-in for a hybrid", "method": {"name": "the mBJ potential, starting from the crystal as relaxed in r²SCAN", "program": "VASP 6.6.1", "run_in": "mBJ", "in_general": "Tran and Blaha's potential (2009) is made for gaps. It is self-consistent on the ground state's structure and magnetic order, without spin–orbit coupling. In our tests against measured gaps, it erred by 0.2 eV without bias for 29 common s–p semiconductors, where r²SCAN was 0.55 too low. mBJ averaged 0.7 too low for wide-gap insulators, 0.4 for empty d shells and 1.3 for copper(I). Open d shells can be far off. VASP gives the potential and its levels, and our own scripts find the band edges.", "caveats": ["The authors of mBJ fitted its two parameters to the measured band gaps of 23 solids, and this crystal may have been among them."]}, "values": {"band_gap_in_mBJ_in_eV": 2.46, "excess_of_the_least_direct_gap_over_the_band_gap_in_mBJ_in_eV": 0.01}, "structure": {"cell": {"a": 4.72, "b": 4.874, "c": 5.874, "alpha": 87.78, "beta": 82.03, "gamma": 86.96}, "sites": [["Cu", "2i", 0.0065, 0.2476, 0.3447], ["W", "2i", 0.4779, 0.2551, 0.8279], ["O", "2i", 0.2348, 0.9036, 0.3806], ["O", "2i", 0.2491, 0.4297, 0.649], ["O", "2i", 0.2832, 0.9485, 0.911], ["O", "2i", 0.2858, 0.4289, 0.1206]], "relaxed_in": "r²SCAN", "starting_structure": "a measured one from the Crystallography Open Database"}, "notes_on_the_results": {"notes": ["Band gap in mBJ, by VASP, on the structure and in the magnetic order that r²SCAN gave: 2.46 eV, indirect. The least direct gap is 2.48 eV. That is in the zone of the magnetic cell, which is twice as large as the crystal's primitive cell and folds its bands.", "The potential's strength c, which follows from the cell's mean of |∇ρ|/ρ, is 1.44. Becke and Johnson's own potential has c = 1.", "Band gap in r²SCAN itself, by our DFT code in the ground state: 1.28 eV, indirect.", "Moments within atomic spheres in mBJ: Cu 0.84 μB (r²SCAN has 0.68)."]}, "run_times": {"this_calculation": ["VASP, mBJ ground state and band-edge search, including its r²SCAN start, with its SCF unconverged (24 atoms, 36 k-points, spin-polarised): 17 min on 16 vCPUs (AMD EPYC).", "VASP, mBJ ground state and band-edge search, including its r²SCAN start (24 atoms, 36 k-points, spin-polarised): 49 min on 16 vCPUs (AMD EPYC).", "Together these used 17 vCPU-hours."]}}